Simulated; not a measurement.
{"formula": "Ag2VO2(AsO4)", "space_group": "P-1", "property": "dielectric response", "method": {"name": "r²SCAN perturbation theory, at 0 K", "program": "dft", "known_error": "In our tests against measurements, in r²SCAN, electronic permittivities under 5, in transition metals' compounds, were typically 10% off (4 crystals), and static ones under 20 were 4% off (85, mostly measured at room temperature)."}, "notes": ["The indices and the reflectance, at normal incidence, hold well below the gap and above the vibrations, and the polarisability is by Clausius and Mossotti's relation. A single permittivity is a mean over directions, and the single index and the reflectance follow from the mean electronic permittivity. The principal indices are listed lowest first, and the birefringence is their spread.", "Tensors have x along a and y in the plane of a and b, and a Born tensor is that of the atom at its site's listed position, with a row for each direction of the field. An element's sites are numbered in the structure's order.", "The listed frequencies are harmonic, at Γ and transverse, with each degenerate set given once. Stability away from Γ wasn't calculated.", "The remaining notes are on the crystal's structure and ground state.", "r²SCAN puts Cu's and Ag's filled d levels too high, so such a compound's gap is typically 0.8 to 1.5 eV too narrow, and can close."], "caution": "The crystal's structure or ground state is in some doubt; see the notes after the results.", "structure": {"cell": {"a": 6.424, "b": 6.376, "c": 7.098, "alpha": 92.69, "beta": 115.85, "gamma": 89.47}, "sites": [["Ag", "2i", 0.1098, 0.3851, 0.2106], ["Ag", "2i", 0.3136, 0.5956, 0.6514], ["V", "2i", 0.1196, 0.08, 0.7296], ["As", "2i", 0.3461, 0.8504, 0.1906], ["O", "2i", 0.0022, 0.7952, 0.4999], ["O", "2i", 0.1653, 0.9966, 0.2579], ["O", "2i", 0.2103, 0.2685, 0.9083], ["O", "2i", 0.2259, 0.8114, 0.926], ["O", "2i", 0.3963, 0.6191, 0.3075], ["O", "2i", 0.4075, 0.0053, 0.7201]], "relaxed_in": "r²SCAN", "starting_structure": "a calculated one from the Materials Project"}, "values": {"static_permittivity": 16.7, "electronic_permittivity": 4.76, "ionic_permittivity": 12.0, "refractive_index": 2.18, "principal_refractive_indices": [2.085, 2.195, 2.261], "birefringence": 0.176, "reflectance_below_the_gap": 0.138, "electronic_polarisability_Å3_per_formula_unit": 17.3, "static_permittivity_tensor": [[13.5, 0.54, -0.6], [0.54, 9.7, 1.41], [-0.6, 1.41, 27.0]], "electronic_permittivity_tensor": [[4.8, -0.1, -0.03], [-0.1, 4.4, -0.14], [-0.03, -0.14, 5.09]], "born_charges_e": [{"site": "Ag1", "mean": 1.28, "tensor": [[1.23, 0.29, 0.1], [0.3, 1.55, 0.13], [-0.1, 0.07, 1.07]]}, {"site": "Ag2", "mean": 1.29, "tensor": [[1.27, -0.17, -0.17], [-0.23, 1.41, 0.04], [0, 0.08, 1.18]]}, {"site": "V", "mean": 4.6, "tensor": [[5.44, -0.04, -0.24], [-0.04, 2.79, -0.05], [0.08, -0.37, 5.59]]}, {"site": "As", "mean": 4.09, "tensor": [[4.87, 0.23, 0.41], [0.02, 3.13, -0.76], [0.1, 0.08, 4.26]]}, {"site": "O1", "mean": -1.87, "tensor": [[-1.04, -0.06, 0.13], [-0.03, -1.28, 0.17], [-0.06, 0.64, -3.29]]}, {"site": "O2", "mean": -2.06, "tensor": [[-3.74, 0.29, 0.42], [0.16, -1.32, 0.01], [0.81, 0, -1.13]]}, {"site": "O3", "mean": -1.43, "tensor": [[-0.93, -0.02, 0.03], [0.07, -1.33, -0.74], [0.13, -1.16, -2.05]]}, {"site": "O4", "mean": -2.01, "tensor": [[-1.33, -0.1, -0.13], [-0.06, -1.61, 0.71], [-0.06, 0.41, -3.07]]}, {"site": "O5", "mean": -1.75, "tensor": [[-1.68, -0.09, -0.05], [0, -2.12, 0.56], [-0.14, 0.43, -1.45]]}, {"site": "O6", "mean": -2.14, "tensor": [[-4.09, -0.33, -0.51], [-0.17, -1.21, -0.08], [-0.75, -0.18, -1.12]]}], "infrared_active_frequencies_cm-1": [33, 45, 51, 63, 116, 134, 160, 177, 187, 220, 248, 265, 325, 332, 351, 361, 389, 401, 403, 449, 517, 709, 779, 785, 809, 870, 935], "permittivity_that_each_adds": [2.22, 1.79, 2.31, 0.2, 0.82, 0.53, 0.2, 0.34, 0.15, 0.12, 0.01, 0.1, 0.65, 0.25, 0.22, 0.35, 0.05, 0.39, 0.11, 0.01, 0.15, 0.49, 0.3, 0.07, 0.04, 0.0, 0.08], "other_optical_frequencies_cm-1": [26, 41, 52, 53, 66, 97, 115, 142, 153, 171, 174, 185, 209, 223, 263, 304, 338, 377, 383, 409, 415, 438, 448, 503, 749, 775, 779, 824, 853, 951], "highest_polar_longitudinal_frequency_cm-1": 967}, "ground_state": {"method": "r²SCAN", "program": "dft", "energy_above_hull_meV_per_atom": 1, "magnetic_order": "none"}, "notes_on_the_results": {"notes": ["Of the 12.0 that the ions add to the mean permittivity, 2.31 comes from the vibration at 51 cm⁻¹ (kinetic energy 58% Ag, 20% O, 12% As and 11% V), 2.22 from that at 33 cm⁻¹ (78% Ag and 11% O) and 1.79 from that at 45 cm⁻¹ (87% Ag). The polar vibrations' mean frequency, weighted by what each adds and taken over inverse squares, is 55 cm⁻¹.", "The lowest optical vibration's kinetic energy is 97% Ag, and the highest one's 75% O and 24% V.", "The structure's symmetry forbids piezoelectricity.", "The remaining notes are on the crystal's structure and ground state.", "The crystal's relaxation moved far from the starting structure."]}, "run_times": {"this_property": ["r²SCAN DFPT Γ-point phonons, permittivity and Born charges with their ground state (20 atoms, 72 k-points, further k-points of its own for the field's response): 2.2 min on 16 vCPUs (AMD EPYC).", "r²SCAN DFPT Γ-point phonons with their ground state (20 atoms, 240 k-points): 4.2 min on 16 vCPUs (AMD EPYC).", "Together these used 1.7 vCPU-hours."]}}